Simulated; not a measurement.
{"formula": "WS2", "space_group": "R3m", "property": "point defect", "of": {"defect": "interstitial W"}, "method": {"name": "HSE06 supercell at one k-point, with the atoms held where r²SCAN+rVV10 left them after a search in PBEsol, and corrected for its size", "program": "VASP 6.6.1, with our DFT code for the band gap and the permittivities, our DFT code for the step to the valence-band top, our DFT code for the search for higher spins, and pydefect 0.10.1 for the correction", "known_error": "This sort of defect wasn't checked systematically, but donors' levels deeper than 0.1 eV were 0.3 eV from measured ones on average, and anion vacancies' 0.5 eV. Any check of this hybrid's levels against measurement, here or in the notes, used r²SCAN's step from the supercell's highest filled level to the valence-band top. None was repeated with the hybrid's own step, which is used here. That step is calculated in our DFT code, and is taken to be the same in VASP."}, "notes": ["Charges from +4 to 0 were calculated, in a supercell of 48 atoms whose images lie 9.6 Å apart. There, at one mean-value k-point, away from Γ, VASP relaxed 16 defect structures with PBEsol, and then, with r²SCAN+rVV10, the best at each charge that the defect held. A relaxation stops, often at its first step in the second functional, once it is predicted to gain under 4 meV more in the first or 8 meV in the second, and that gain is counted. One that runs out of steps may have up to 50 meV left. The size correction (after Kumagai and Oba) uses a static permittivity of 5.5 to 13.4 by axis.", "The remaining notes are on the crystal's structure and ground state.", "The gap in r²SCAN+rVV10 is typically 20 to 30% too narrow, by our tests.", "With spin–orbit coupling a gap in r²SCAN+rVV10 is usually too narrow, so it needn't be nearer the real one than the gap without."], "caution": "Some of these results are doubtful; see the notes after them.", "structure": {"cell": {"a": 3.172, "c": 18.714}, "sites": [["W", "3a", 0, 0, 0], ["S", "3a", 0, 0, 0.2499], ["S", "3a", 0, 0, 0.4168]], "relaxed_in": "r²SCAN+rVV10", "starting_structure": "a measured one from the Crystallography Open Database"}, "values": {"host_band_gap_eV": 1.61, "stable_charges": [2, 1, 0], "further_charges_may_be_stable": true, "transition_levels": [{"charges": "+2/+1", "above_valence_band_eV": 0.42, "below_conduction_band_eV": 1.18}, {"charges": "+1/0", "above_valence_band_eV": 1.0, "below_conduction_band_eV": 0.6}]}, "ground_state": {"method": "r²SCAN+rVV10", "program": "our DFT code", "energy_above_hull_meV_per_atom": 0, "magnetic_order": "none"}, "notes_on_the_results": {"notes": ["VASP then ran HSE06 on four of the defect's structures and on the perfect cell, with the atoms held. Those are the states that were stable in r²SCAN or might become so, and the hybrid hasn't tested any other charge. The valence-band top is the perfect cell's highest level, moved by HSE06's own step from its k-point to the true top, and the gap of 1.6 eV is HSE06's by our DFT code. These values leave out spin–orbit coupling, which narrows the ground state's gap by 0.13 eV. The step from the perfect cell's highest filled level to the valence-band top is 0.62 eV, by two HSE06 runs in our DFT code on r²SCAN+rVV10's structures: the perfect supercell at its one k-point, and the crystal's own cell on a k-mesh. Having only one k-point shifts that level, usually downwards through the exact exchange, and counting the step from it cancels that error.", "As the Fermi level rises through the gap, the defect's charge goes from +2 to +1, then 0. (+2/+1) lies 0.42 eV above the valence-band top and 1.18 eV below the conduction-band bottom. (+1/0) lies 1.00 eV above the valence-band top and 0.60 eV below the conduction-band bottom. No negative state was found to be stable in the gap.", "Counting from the valence-band top, the study from r²SCAN+rVV10's energies, in the same gap, has (+2/+1) at 0.34 eV; (+1/0) at 0.89 eV.", "At a charge of +2, it has 6 S at 2.33 to 2.50 Å. At a charge of +1, with one unpaired electron and 55% of the atoms' spin on one W, it has 6 S at 2.33 to 2.50 Å. At a charge of 0, it has 6 S at 2.32 to 2.51 Å.", "Where a closed shell's last filled and first empty orbitals lay close in energy and were at least partly localised, our DFT code relaxed it in r²SCAN+rVV10 both without spin and as a triplet. For the charge of +2, where they lay 0.72 eV apart, the triplet lies 0.11 eV higher than the closed shell. So the spin at +2 is unsure in r²SCAN+rVV10. For the charge of 0, where they lay 0.54 eV apart, the triplet lies 0.43 eV higher than the closed shell once the spread carriers have moved with the band edges (0.24 eV higher before). Our DFT code then ran HSE06 on both spins, each held at its own structure in r²SCAN+rVV10. In HSE06 the triplet at +2 is 0.10 eV higher than the closed shell. That is too near for HSE06 to settle the spin. In HSE06 the triplet at 0 is 0.25 eV higher than the closed shell. At the closed shell's structure instead, the triplet lies 0.41 eV higher than the closed shell. No state with opposed spins and no net moment was sought.", "Where W has a partly filled d or f shell, its levels are less sure, since its structures and spins are r²SCAN's, and a hybrid too can misplace such a shell. No run was made at a negative charge, since the search stops where PBEsol shows no level of the defect's own for more electrons, so such a state isn't ruled out.", "Each charge's spin was chosen in PBEsol, unless a triplet was run as above, and at a k-point that splits degenerate levels, so a higher one may be the true one. Only its likeliest places were calculated, so a lower one may have been missed. Only the nearest neighbours are listed, so longer bonds may be left out."]}, "run_times": {"this_property": ["Our DFT code, r²SCAN single point, 2 runs (3 atoms): 2 s (196 k-points) and 3 s (722 k-points) on 4 vCPUs (AMD EPYC).", "Our DFT code, r²SCAN single point with band energies, 3 runs (3 atoms): from 3 s (196 k-points, bands at 37 k-points) to 4 s (196 k-points, bands at 151 k-points) on 4 vCPUs (AMD EPYC), summing to 10 s.", "Our DFT code, HSE06 single point with band energies (3 atoms, 432 k-points, bands at 2 k-points): 15 s on 16 vCPUs (AMD EPYC).", "Our DFT code, r²SCAN DFPT Γ-point phonons, permittivity and Born charges with their ground state (3 atoms, 338 k-points, further k-points of its own for the field's response): 11 s on 4 vCPUs (AMD EPYC).", "pydefect, finite-size charge corrections, 20 runs: 2 to 5 s each on 4 vCPUs (AMD EPYC), summing to 43 s.", "Our DFT code, r²SCAN+rVV10 relaxation of a supercell's atoms, to compare its spins, 4 runs (49 atoms, 1 k-point): from 34 s (1 step) to 4.2 min (spin-polarised, 3 steps) on 4 vCPUs (Intel Xeon), summing to 7.0 min.", "Our DFT code, HSE06 single point of a supercell, to compare its spins, 5 runs (49 atoms, 1 k-point): from 74 s to 6.4 min (spin-polarised) on 4 vCPUs (Intel Xeon), summing to 18 min.", "Our DFT code, HSE06 single point of the perfect supercell for the step to the valence-band top (48 atoms, 1 k-point): 11 s on 16 vCPUs (Intel Xeon).", "Our DFT code, HSE06 single point with band edges for the step to the valence-band top (3 atoms, 324 k-points): 8 s on 16 vCPUs (Intel Xeon).", "Its runs, timed or not, include those on the perfect crystal, and the semilocal search for the defect's structures."]}}